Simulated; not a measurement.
{"property": "XPS core-level shifts at a defect", "host": "monoclinic ZrO₂", "formula": "ZrO2", "space_group": "P2_1/c", "defect": "Ag on a site of Zr", "symbol": "Ag_Zr(-1)", "charge": -1, "series": ["Core-level shifts of Ag in monoclinic ZrO₂", "Core-level shifts of the host's atoms around a guest on a site of Zr in monoclinic ZrO₂"], "method": "Every value is calculated by DFT, and not measured, in the plane-wave PAW program VASP 6.6.1. The cell has 144 sites, on a lattice from r²SCAN in our DFT code, with one mean-value k-point, a cutoff of 410 eV and the PAW files Ag, O and Zr_sv. The start is the lowest state of this charge in an earlier search of many sites, shapes and spins, in r²SCAN and HSE06. Its relaxation is in the meta-GGA r²SCAN, as a closed shell. That state's bonds, charges and core levels are used to choose at most three atoms, within 5.5 Å of the defect. On that structure, r²SCAN, the screened hybrid HSE06 and the GGA PBEsol give each one's binding energy as the difference of two total energies (ΔSCF), without and with a whole core hole. Its electron leaves the cell, the valence electrons relax, and the atoms and the other core electrons are held. The hole has no spin, and there is no spin–orbit coupling. Such an energy holds a constant of the PAW file, so only its shift is given, from a reference in the same supercell. Our own code aligns each cell with the perfect one by its far atoms' core levels, and takes out the potential of a charged defect's images, as Kumagai and Oba's point charges (Phys. Rev. B 89, 195205) in the crystal's calculated static permittivity. Bader charges are from critic2, with the smooth valence density summed in the whole density's basins, so they can differ from all-electron ones. The warm-ups start from neutral atoms' density, which in a charged cell draws a harmless warning from VASP's mixer (BRMIX).", "definitions": "A positive shift is to a higher binding energy. It's that between two peaks of one sample, with one Fermi level, in the limit of few defects. A defect that moves the Fermi level also moves all the peaks together, which isn't counted. A charged defect's own potential is counted, with no screening by free carriers or by a nearby defect of the other sign. The initial-state part is from the Kohn–Sham core level in the ground state, and the screening part is the rest, which is negative where the electrons screen the hole better than at the reference. The final state is the one that an SCF with a closed shell reached, and there are no satellites, widths or intensities. Few atoms lie beside a dilute defect, so a shift doesn't show that its peak could be seen. A small v is a vacancy.", "lab_check": "This method missed its lab check, whose mark was a mean miss of 25%. On 36 shifts of a host's atom with one or two known bonds changed, r²SCAN's mean miss was 0.63 eV, or 56% of the measured shifts' mean size (59% in HSE06 and 52% in PBEsol). Of the 34 that were measured at 0.3 eV or more, it gave 33 the right sign and 1 almost no shift, but it gave the smaller shift of Si–H in silicon the wrong sign. All are lines of O, C, Si, Ge or As, so no metal's line was checked, and none was measured at a lone defect in a bulk crystal. They are of the same bond at a surface, at an interface or in a film, where its strain, screening and charge differ. Our shift was too large in 13 of the 14 where our defect was charged (mostly O–H), and too small in 15 of the 22 where it was neutral. On 6 shifts between two forms of a guest, mostly in heavily doped or implanted samples, r²SCAN's mean miss was 2.55 eV (89%), with every sign right. Most of that miss is from two shifts in SiO₂ between forms of opposite charge, which it made about 2.5 times too large.", "known_error": "In our tests in r²SCAN, a cell about twice as large moved 35 shifts at 16 charged defects by a mean 0.02 eV (1.5% of their mean size) and at most 0.08, and 12 shifts at 6 neutral ones by a mean 0.04 eV (6%) and at most 0.15, at a deep defect in silicon. A cutoff of 600 eV with harder PAW files for the light elements moved 20 shifts by a mean 0.01 eV (0.7%). Like atoms' core levels in the perfect cells differ by up to 0.04 eV, and mostly by under 0.01, so a shift of under 0.1 eV means little. Searching 47 defects again, with three times the random moves, found a state that was over 0.1 eV lower at 5 of their 154 stable charges (3%), all in oxides.", "lines": [{"line": "Ag 3d", "atom": "Ag1", "which": "the defect's own Ag", "neighbours_in_r²SCAN": "4 O at 1.96 to 2.04 Å", "Bader_charge_in_r²SCAN_e": 1.2, "against": "the line of Ag_Zr(-3) in the same crystal", "note": "With the hole the lowest empty level lies only 0.03 eV in r²SCAN and 0.03 eV in PBEsol above the highest filled one, at this k-point, and the far atoms feel only part of the charge that they do of a hole in the perfect crystal (62% in r²SCAN and 54% in PBEsol). So some charge may have fallen towards that hole, or another final state may lie close by, and this shift is less sure.", "shift_eV": {"r²SCAN": 4.03, "HSE06": 4.61, "PBEsol": 3.69}, "agreement_between_methods": "The three methods agree on the sign. They span 0.92 eV, or 22% of their mean size.", "parts_in_r²SCAN_eV": {"initial_state": 5.95, "screening": -1.92}, "alignment_and_images_included_in_r²SCAN_eV": 0.32, "reference_sites_in_r²SCAN": [{"neighbours": "7 O at 2.26 to 2.52 Å", "Bader_charge_e": 0.7}]}, {"line": "O 1s", "atom": "O2", "which": "the O whose bonds the defect changes most, or one of several such, which is on or near a site of its own, 2.0 Å from the nearest part of the defect", "neighbours_in_r²SCAN": "1 Ag at 1.96 Å and 2 Zr at 2.04 to 2.20 Å", "Bader_charge_in_r²SCAN_e": -1.11, "against": "the line of O on the same kind of site in the perfect crystal", "shift_eV": {"r²SCAN": -0.17, "HSE06": -0.12, "PBEsol": -0.14}, "shift_from_the_mean_line_of_all_its_sites_eV": {"r²SCAN": -0.39, "HSE06": -0.37, "PBEsol": -0.36}, "agreement_between_methods": "The three methods agree on the sign. They span 0.05 eV, or 35% of their mean size.", "parts_in_r²SCAN_eV": {"initial_state": 0.4, "screening": -0.57}, "alignment_and_images_included_in_r²SCAN_eV": -0.2, "reference_sites_in_r²SCAN": [{"share": 0.5, "neighbours": "4 Zr at 2.15 to 2.27 Å", "Bader_charge_e": -1.36, "shift_from_the_mean_eV": 0.22}, {"is_this_atom's": true, "share": 0.5, "neighbours": "3 Zr at 2.05 to 2.16 Å", "Bader_charge_e": -1.3, "shift_from_the_mean_eV": -0.22}]}, {"line": "O 1s", "atom": "O8", "which": "of the O at and around the defect, the one with the largest initial-state shift, which is on or near a site of its own, 3.0 Å from the nearest part of the defect", "neighbours_in_r²SCAN": "3 Zr at 2.05 to 2.18 Å", "Bader_charge_in_r²SCAN_e": -1.31, "against": "the line of O on the same kind of site in the perfect crystal", "shift_eV": {"r²SCAN": -0.9, "HSE06": -0.96, "PBEsol": -0.88}, "shift_from_the_mean_line_of_all_its_sites_eV": {"r²SCAN": -0.67, "HSE06": -0.71, "PBEsol": -0.65}, "agreement_between_methods": "The three methods agree on the sign. They span 0.08 eV, or 9% of their mean size.", "parts_in_r²SCAN_eV": {"initial_state": -0.83, "screening": -0.07}, "alignment_and_images_included_in_r²SCAN_eV": -0.2, "reference_sites_in_r²SCAN": [{"is_this_atom's": true, "share": 0.5, "neighbours": "4 Zr at 2.15 to 2.27 Å", "Bader_charge_e": -1.36, "shift_from_the_mean_eV": 0.22}, {"share": 0.5, "neighbours": "3 Zr at 2.05 to 2.16 Å", "Bader_charge_e": -1.3, "shift_from_the_mean_eV": -0.22}]}], "structure_in_r²SCAN": {"shape": "One Ag lies 0.70 Å from a 7-fold site of Zr, with 4 O at 1.96 to 2.04 Å.", "largest_force_eV_per_Å": 0.03, "triplet_above_the_closed_shell_at_this_structure_and_k_point_eV": 1.64, "nearest_and_most_shifted_atoms": {"columns": "atom, x, y and z (Å from the defect's middle), Bader charge (e), and initial-state shift (eV; Ag 3d, O 1s and Zr 3d) from its own site in the perfect crystal, or for one of the defect's own atoms from its reference", "rows": ["Ag1 0.000 0.000 0.000 +1.20 +5.95", "O2 -0.860 -1.765 -0.018 -1.11 +0.40", "O3 -1.530 0.942 -0.835 -1.12 +0.49", "O4 0.987 1.548 0.798 -1.19 +0.37", "O5 1.406 -1.069 1.024 -1.19 +0.61", "O6 -0.442 -0.690 -2.746 -1.24 -0.70", "O7 1.504 1.639 -1.915 -1.29 -0.63", "O8 2.038 -1.278 -1.752 -1.31 -0.83", "Zr9 -0.168 -2.282 2.008 +2.65 -0.05", "O10 -1.326 -0.707 2.665 -1.31 -0.06", "O11 -1.871 1.919 1.728 -1.30 -0.10", "Zr12 2.122 0.422 2.441 +2.65 -0.08", "Zr13 -2.103 0.341 -2.833 +2.65 -0.35", "Zr14 2.537 2.564 -0.276 +2.66 -0.27", "Zr15 2.492 -2.626 -0.277 +2.66 -0.23", "Zr16 -0.142 3.029 2.004 +2.65 -0.15", "Zr17 0.734 -2.187 -3.247 +2.64 -0.47"]}, "references": {"Ag_Zr(-3)": "One Ag lies on a 7-fold site of Zr, with 7 O at 2.26 to 2.52 Å."}, "primitive_cell_Å": ["5.1534 0.0000 -0.0098", "0.0000 5.2249 0.0000", "-0.8617 0.0000 5.2606"], "supercell_matrix": [[-1, -2, -1], [1, -2, 1], [-2, 1, 1]], "nearest_image_Å": 12.5}, "run_times": ["r²SCAN relaxation in VASP, with core levels and a triplet's single point, 2 runs (144 atoms): 1,768 to 2,965 s each on 16 vCPUs (AMD EPYC).", "r²SCAN relaxation of the perfect cell in VASP, with core levels and Bader charges (144 atoms): 405 s on 16 vCPUs (AMD EPYC).", "r²SCAN single point in VASP, and its Bader charges in critic2, 3 runs (144 atoms): 280 to 320 s each on 16 vCPUs (AMD EPYC, Intel Xeon).", "r²SCAN single points without a core hole and with each, in VASP, from a semilocal warm-up, 3 runs (144 atoms): 396 to 1,525 s each on 16 vCPUs (AMD EPYC).", "HSE06 single point without a core hole, in VASP, from a semilocal warm-up, 3 runs (144 atoms): 857 to 1,351 s each on 16 vCPUs (AMD EPYC).", "HSE06 single point with a core hole, in VASP, from a semilocal warm-up, 6 runs (144 atoms): 1,110 to 1,392 s each on 16 vCPUs (AMD EPYC, Intel Xeon).", "PBEsol single points without a core hole and with each, in VASP, from a semilocal warm-up, 3 runs (144 atoms): 290 to 624 s each on 16 vCPUs (AMD EPYC).", "PBEsol single point without a core hole, in VASP, from a semilocal warm-up (144 atoms): 140 s on 16 vCPUs (AMD EPYC)."]}